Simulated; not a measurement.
{"formula": "Ag6InO8Cl", "space_group": "Fm-3m", "property": "optical response and colour of a metal", "method": {"name": "r²SCAN", "program": "dft", "known_error": "In our tests on 21 metals, its reflectance near 633 nm missed the measured one by 4 percentage points in the median, but by 19 to 28 in copper, TiN and AuAl₂, and in an earlier test by 38 in VN."}, "notes": ["The spectrum is that of independent particles, without local fields or spin–orbit coupling. The free electrons' damping isn't calculated, but taken as 0.1 eV. The transitions between bands are smeared by 0.1 eV, and their lifetimes, which would smooth peaks and dips, are left out.", "A reflectance is a flat surface's at normal incidence, and the colour is that of its mirror reflection in daylight. They and ε are means over polarisations. The film is free-standing and has that mean ε, and the sunlight is AM1.5G. The sphere is far smaller than the wavelength, and a value for a range is a mean over photon energy. The dip is the lowest clear local minimum from 390 to 750 nm, and its place is only rough.", "r²SCAN puts the filled d bands of Ag too high, so any transitions from them begin too low, in a true metal by some tenths of an eV.", "The lowest plasmon is taken as the first energy at which ε₁ rises through zero with an ε₂ under 2, or under 5 if that zero is sharp. The strongest peak of energy loss can lie far higher. Over 8 eV ε₁ often grazes zero, so the plasmon can be many eV wide, and another zero could have counted. Its energy hasn't been tested against measurement."], "caution": "The crystal's structure or ground state is in some doubt; see the notes after the results.", "structure": {"cell": {"a": 9.816}, "sites": [["Ag", "24d", 0, 0.25, 0.25], ["In", "4a", 0, 0, 0], ["Cl", "4b", 0.5, 0.5, 0.5], ["O", "32f", 0.1366, 0.1366, 0.1366]], "relaxed_in": "r²SCAN", "starting_structure": "a guess, made by putting other elements into another crystal's structure, and relaxing or resizing it with learned potentials"}, "values": {"unscreened_plasma_energy_of_free_electrons_eV": 1.86, "lowest_plasmon_eV": 9.52, "interband_onset_eV": null, "reflectance_percent": {"450 nm": 41, "550 nm": 35, "633 nm": 23, "650 nm": 20}, "permittivity_at_633_nm": {"ε1": 7.4, "ε2": 2.1}, "dip_in_reflectance": {"wavelength_nm": 410, "reflectance_percent": 25}, "interband_ε2": {"0.5 eV": 23, "0.75 eV": 7.8, "1 eV": 2.5, "1.25 eV": 1.7, "1.5 eV": 2.1, "2 eV": 2.4, "3 eV": 5.1, "5 eV": 3.2}, "colour_CIELAB": {"L*": 64, "a*": -10, "b*": -6, "C*": 11}, "sunlight_absorbed_by_an_opaque_piece_percent": 67, "daylight_through_a_10_nm_film_percent": 49, "absorption_of_a_small_sphere_in_water_um2_per_um3": {"400 to 700 nm": 16, "700 to 1350 nm": 14}, "mean_interband_ε2_from_800_to_2500_nm": 5.5}, "ground_state": {"method": "r²SCAN", "program": "dft", "energy_above_hull_meV_per_atom": 2, "magnetic_order": "none"}, "notes_on_the_results": {"notes": ["The mean ε₁ first rises through zero at 1.18 eV, but with an ε₂ of 2.2 that is too damped to count as a plasmon. With such a loss a zero counts only if its width is under a fifth of its energy, and this one's width is 0.29 eV, which depends on the assumed damping. The lowest zero that is sharp, or has little loss, is the plasmon at 9.52 eV.", "Up to 8 eV, the mean ε₂ of the transitions between bands has local peaks of 11 at 2.6 eV, 3.6 at 5.2 eV, 3.6 at 6.2 eV and 3.2 at 6.8 eV. It is already over 1 at 0.3 eV, the lowest energy that is looked at, so no onset is given. A clear window, in which it stays under 1 just above the plasmon, is looked for only where the plasmon lies under 5 eV.", "Between 0.5 and 5 eV, a small sphere of it in water absorbs with its most prominent peak at 3.62 eV, where its cross-section for each volume is 55 μm² per μm³ and ε is −0.01 + 3.9i. The sphere's plasmon needs ε₁ near −3.5 and a small ε₂.", "The remaining notes are on the crystal's structure and ground state.", "By the formula's charges, there are holes on its Ag or its anions, which r²SCAN may spread too far. So the real crystal may have moments or a gap, as most other salts with such holes do in our calculations."]}, "run_times": {"this_property": ["r²SCAN single point with independent-particle optics (16 atoms, 7×7×7 k-mesh, 165 bands, k·p interpolation between the k-points): 49 s on 4 vCPUs (Intel Xeon)."]}}